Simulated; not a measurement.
{"material": "amorphous Ta₈₂Si₁₈ oxide", "family": "optical oxide films and glasses", "design": {"base": "Ta", "second": "Si", "second_percent": 18, "third": null, "third_percent": 0, "fourth": null, "fourth_percent": 0}, "nominal_atomic_percent": {"O": 70.67, "Si": 5.28, "Ta": 24.05}, "method": "One cell of this glass, which learned potentials quenched from the melt and DFT then relaxed. One cell's values scatter about the glass's. Springs kept the hot anions from pairing. So fast a quench leaves more disorder than a real glass has, and the composition may really crystallise or unmix. VASP then calculated the cells in r²SCAN+rVV10 at one k-point, without spin. A learned potential proposes how the ions follow a strain or a field, and directions in which it slides are pinned. That can leave one cell's modulus a fifth too high. The moduli are Voigt's averages, an upper bound. Neighbours are counted within 1.32 times the cation's usual distance to its three nearest anions, and their means are over the cations. The mean bond length averages each kind of bond's median. The formation energy is from the elements' crystals and molecules, with no correction. The electrons' responses are plain r²SCAN's. The spectrum is of independent electrons on a finer mesh, with the empty bands raised by HSE06's shift. Tauc's line is fitted where α is 30,000 to 200,000 per cm, and no gap is given where it ends well below the cells' lowest transitions. The index is at 633 nm, from ε∞ in a finite field, with that spectrum's dispersion.", "check_against_measurements": {"summary": "Against measurements on dense films and bulk glasses of oxides and oxynitrides, this method's mean error, and its root-mean-square error in a change, were: density 1% low and 5% (45 cases); Young's modulus 18% low and 21% (29 cases); index 1% high and 3% (34 cases); dielectric constant κ 3% low and 37% (76 cases); Tauc gap 13% low and 23% (31 cases, and 1 with no value). Over amorphous materials of all sorts, they were 1% high and 2% for 50 bond lengths, and 1% high and 13% for 53 coordination numbers. No formation energy or thermal conductivity was compared.", "properties": {"density": {"bar": "met", "least_change_taken_as_resolved": "12%"}, "Young's modulus": {"bar": "missed, with an error in a change of 21% (23% among films), against a bar of 11% and 64% for predicting no change", "least_change_taken_as_resolved": "26%"}, "refractive index": {"bar": "missed, with an error in a change of 4.1% among films, against a bar of 3.5% and 19% for predicting no change", "least_change_taken_as_resolved": "7%"}, "dielectric constant κ": {"bar": "missed, with an error in a change of 37% (45% among films), against a bar of 15% and 90% for predicting no change", "least_change_taken_as_resolved": "57%"}, "Tauc gap": {"bar": "missed, with an error in a change of 23%, against a bar of 9% and 39% for predicting no change", "least_change_taken_as_resolved": "26%"}, "mean bond length": {"bar": "missed, with an error in a change of 2.7% among films, against a bar of 2% and 22% for predicting no change", "least_change_taken_as_resolved": "4%"}, "mean coordination number": {"bar": "missed, with an error in a change of 13% (15% among films), against a bar of 10% and 69% for predicting no change", "least_change_taken_as_resolved": "17%"}}}, "atoms_in_the_cell": {"O": 70, "Si": 5, "Ta": 24}, "density_g_per_cm3": 6.816, "youngs_modulus_gpa": 66.378, "mean_coordination": 5.103, "mean_bond_length_angstrom": 1.895, "formation_energy_ev_per_atom": -2.987, "static_dielectric_constant": 15.475, "refractive_index": 2.02, "tauc_gap_ev": 4.833, "bulk_modulus_gpa": 46.122, "shear_modulus_gpa": 26.338, "electronic_dielectric_constant": 3.922, "hse06_gap_between_levels_at_gamma_ev": 4.776, "failures": [], "structure_from_the_learned_potential": {"cubic_cell_side_angstrom": 11.196, "positions_angstrom": {"O": [[4.244, 7.534, 8.456], [2.942, 5.051, 8.442], [6.327, 10.601, 7.909], [2.697, 11.16, 6.685], [9.22, 6.462, 8.331], [4.632, 8.0, 3.177], [8.012, 2.892, 3.658], [2.745, 9.386, 4.477], [10.958, 7.564, 4.523], [5.288, 2.832, 3.64], [5.219, 6.477, 5.258], [2.243, 8.08, 9.825], [1.118, 1.807, 5.395], [9.718, 6.339, 2.717], [5.634, 6.326, 1.012], [6.774, 6.176, 9.797], [8.126, 4.579, 1.231], [7.867, 7.144, 4.721], [5.796, 4.485, 8.023], [2.692, 3.143, 3.602], [9.634, 3.117, 5.76], [2.557, 6.571, 3.591], [0.753, 7.893, 7.712], [0.853, 4.71, 2.163], [1.864, 2.095, 9.289], [5.171, 8.798, 0.609], [9.773, 1.019, 4.008], [2.917, 7.011, 0.761], [10.723, 0.646, 0.769], [8.08, 0.309, 1.945], [6.466, 8.821, 9.705], [0.72, 5.936, 9.288], [9.97, 5.565, 0.046], [0.548, 0.011, 8.071], [2.519, 9.716, 1.299], [7.408, 5.172, 6.158], [5.569, 10.854, 2.543], [2.27, 4.157, 11.041], [0.538, 4.891, 4.757], [1.675, 10.996, 10.32], [9.229, 9.36, 5.648], [9.172, 0.668, 6.732], [0.728, 7.487, 1.823], [11.005, 3.104, 10.364], [8.215, 7.351, 0.787], [4.131, 2.922, 5.977], [3.605, 0.874, 4.316], [6.574, 5.309, 3.468], [8.683, 2.143, 0.077], [3.994, 10.264, 8.871], [1.069, 0.154, 3.138], [0.4, 10.323, 5.593], [4.437, 0.313, 11.088], [6.974, 0.182, 10.766], [3.985, 4.652, 2.004], [4.831, 8.964, 6.15], [2.022, 1.902, 1.142], [6.456, 1.966, 8.888], [7.635, 9.251, 3.238], [4.163, 1.532, 8.402], [10.132, 9.499, 2.779], [7.233, 0.367, 4.465], [8.423, 4.147, 9.118], [9.751, 9.194, 8.315], [6.819, 7.415, 7.47], [2.716, 7.075, 6.355], [10.978, 8.338, 10.668], [6.443, 2.314, 1.211], [6.847, 2.357, 6.269], [0.622, 3.746, 7.589]], "Si": [[6.734, 6.028, 4.929], [9.028, 6.016, 1.314], [7.507, 1.211, 0.673], [7.102, 10.735, 3.092], [3.915, 2.449, 4.427]], "Ta": [[2.548, 0.291, 8.484], [2.027, 11.075, 4.852], [5.635, 0.352, 9.37], [6.583, 7.5, 11.053], [5.578, 8.771, 7.918], [0.95, 1.377, 10.933], [10.507, 0.074, 2.612], [9.17, 8.354, 4.155], [4.089, 6.575, 2.069], [8.365, 1.678, 5.301], [3.829, 7.843, 5.001], [0.265, 3.366, 5.81], [2.342, 3.734, 1.799], [7.464, 5.681, 8.018], [0.609, 6.35, 3.401], [5.444, 2.803, 7.426], [10.587, 7.621, 8.945], [1.531, 8.35, 0.355], [1.513, 4.185, 9.306], [6.705, 3.58, 2.665], [9.253, 3.841, 10.698], [2.449, 6.938, 8.245], [4.347, 10.268, 1.223], [10.383, 10.457, 7.001]]}}, "structure_relaxed_by_dft": {"cubic_cell_side_angstrom": 11.093, "positions_angstrom": {"O": [[4.317, 7.415, 8.28], [2.997, 4.941, 8.312], [6.329, 10.565, 7.729], [2.538, 10.832, 6.687], [9.306, 6.347, 8.0], [4.656, 7.903, 3.112], [7.816, 3.027, 3.616], [2.569, 9.239, 4.368], [10.703, 7.431, 4.503], [5.225, 2.691, 3.679], [5.122, 6.419, 5.253], [2.407, 7.927, 9.808], [1.08, 1.728, 5.384], [9.796, 5.919, 2.598], [5.499, 6.298, 0.74], [7.076, 6.234, 9.657], [8.0, 4.517, 1.111], [7.789, 6.992, 4.485], [5.785, 4.569, 8.015], [2.667, 3.059, 3.577], [9.532, 3.245, 5.695], [2.618, 6.409, 3.558], [0.839, 7.936, 7.746], [0.969, 4.664, 2.09], [1.913, 2.041, 9.242], [5.293, 8.856, 0.626], [9.642, 1.166, 3.952], [2.903, 6.835, 0.896], [10.538, 0.532, 0.724], [7.987, 0.346, 1.978], [6.427, 8.784, 9.534], [0.798, 5.862, 9.211], [9.805, 5.567, 10.96], [0.434, 0.161, 8.123], [2.544, 9.641, 1.324], [7.301, 5.08, 5.968], [5.452, 10.905, 2.581], [2.399, 4.085, 10.922], [0.67, 4.84, 4.756], [1.681, 10.78, 10.22], [8.928, 9.296, 5.831], [9.04, 0.793, 6.709], [0.755, 7.517, 1.945], [10.927, 3.064, 10.266], [8.154, 7.306, 0.957], [4.032, 2.968, 5.99], [3.516, 0.804, 4.442], [6.228, 5.362, 3.287], [8.597, 2.114, 0.026], [4.037, 10.103, 8.768], [0.988, 0.164, 3.112], [0.226, 10.226, 5.617], [4.373, 0.385, 10.934], [6.944, 0.115, 10.679], [4.157, 4.396, 1.924], [4.756, 8.937, 6.002], [1.891, 1.83, 1.088], [6.345, 2.023, 8.913], [7.45, 9.244, 3.344], [4.126, 1.455, 8.266], [9.949, 9.44, 2.873], [7.121, 0.488, 4.498], [8.413, 4.042, 8.835], [9.643, 9.12, 8.398], [6.86, 7.386, 7.277], [2.638, 6.998, 6.274], [10.984, 8.209, 10.62], [6.317, 2.264, 1.151], [6.746, 2.439, 6.291], [0.622, 3.668, 7.557]], "Si": [[6.593, 5.968, 4.795], [8.952, 5.897, 1.249], [7.437, 1.198, 0.656], [6.964, 10.734, 3.148], [3.844, 2.382, 4.48]], "Ta": [[2.555, 0.233, 8.441], [1.885, 10.935, 4.84], [5.627, 0.313, 9.259], [6.611, 7.494, 10.932], [5.598, 8.722, 7.728], [0.845, 1.269, 10.758], [10.308, 0.109, 2.593], [8.996, 8.391, 4.28], [4.165, 6.369, 2.13], [8.257, 1.825, 5.267], [3.727, 7.769, 4.898], [0.284, 3.335, 5.778], [2.398, 3.608, 1.748], [7.508, 5.645, 7.823], [0.545, 6.247, 3.366], [5.359, 2.884, 7.438], [10.544, 7.518, 8.882], [1.619, 8.23, 0.409], [1.581, 4.103, 9.226], [6.454, 3.565, 2.57], [9.142, 3.801, 10.478], [2.521, 6.848, 8.173], [4.336, 10.253, 1.206], [10.183, 10.44, 7.081]]}}, "run_times": ["melt and quench on the learned potential PET-MAD-S 1.6, 6 runs (99 to 102 atoms): 7,066 to 9,658 s each on 4 vCPUs (AMD EPYC).", "r²SCAN+rVV10 relaxation in VASP, 6 runs (99 to 102 atoms): 290 to 2,780 s each on 16 vCPUs (AMD EPYC, Intel Xeon).", "r²SCAN response to a field in VASP, 4 runs (99 to 102 atoms): 1,346 to 3,065 s each on 16 vCPUs (AMD EPYC, Intel Xeon).", "r²SCAN response to a field in VASP (again, by damped steps, as the Born charges had missed their sum rule), 2 runs (99 atoms): 4,048 to 5,493 s each on 16 vCPUs (AMD EPYC).", "r²SCAN+rVV10 force constants in VASP, 4 runs (99 to 102 atoms): 420 to 906 s each on 16 vCPUs (AMD EPYC, Intel Xeon).", "r²SCAN+rVV10 elastic constants in VASP, 5 runs (99 to 102 atoms): 824 to 1,738 s each on 16 vCPUs (AMD EPYC, Intel Xeon).", "HSE06 levels in VASP, 4 runs (99 to 102 atoms): 194 to 298 s each on 16 vCPUs (AMD EPYC, Intel Xeon).", "r²SCAN optical spectrum in VASP, 4 runs (99 to 102 atoms): 552 to 1,237 s each on 16 vCPUs (AMD EPYC, Intel Xeon).", "r²SCAN+rVV10 elastic constants in VASP, with no result: 1,776 s on 16 vCPUs (AMD EPYC)."]}